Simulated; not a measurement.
{"formula": "KTbS2", "space_group": "R-3m", "property": "lattice thermal conductivity", "of": {"temperature_K": 300}, "method": {"name": "the phonons' Boltzmann equation with three-phonon, four-phonon and isotope scattering, and wave-like tunnelling between branches, on forces from r²SCAN+rVV10", "program": "Our DFT code, phono3py 4.13 and FourPhonon 1.3, with our own scripts for the force constants", "known_error": "In our test of r²SCAN near 300 K on 44 crystals that are bonded in three dimensions, it lay typically 13% above single crystals' measured values and 50% above polycrystals', and one in ten was off by a factor of 2."}, "notes": ["The conductivity is a mean over directions, for the perfect lattice as it is at 0 K, whether or not that survives to this temperature.", "The force constants were fitted to the forces in 108 randomly displaced supercells, with Born charges found by perturbation theory in our DFT code with r²SCAN.", "The strongest bonds set the cubic forces' share, which says little of a loosely held atom.", "The carriers' medians are weighted by the heat that each mode carries, and that of the free path needn't be the product of the other two. These medians follow whichever modes still carry the heat, so more scattering can raise them.", "The carriers' speed along a direction is only its part that way, and the figures that name no direction are of the mean.", "Branches are counted from the lowest at each wavevector.", "The phonons' mesh has 3,969 wavevectors, and a listed mode's share of the heat is that of all its equivalent wavevectors together. The modes nearest Γ also stand for the longer waves that the mesh misses, so their shares, and those of the lowest frequencies, depend on the mesh.", "Tunnelling between branches is in the conductivity, and is left out of the shares of the heat and of the medians.", "The grains' walls are taken to scatter every phonon. The values by axis within one grain include tunnelling.", "The 4f levels of Tb, which scatter phonons and hold heat in a real crystal, are left out.", "Wavevectors q are in the reciprocal axes of the conventional cell.", "Our tests of these vibrations against measurement had no crystal with a partly filled 4f shell in the core.", "The remaining notes are on the crystal's structure and ground state.", "Tb is calculated as trivalent, with its 4f electrons held in the core, so their moment and levels are left out. Its PAW file is pslibrary's, regenerated with an added f projector that was set by agreement with VASP.", "The gap in r²SCAN+rVV10 is usually too narrow, but the 4f levels that are left out, above all Pr's and Tb's, can really lie inside a wide gap, and make the real one narrower still."], "values": {"conductivity_W_per_m_K": 5.1, "conductivity_by_axis_W_per_m_K": {"a": 6.2, "b": 6.2, "c": 3.0}, "isotopically_pure_conductivity_W_per_m_K": 5.2, "conductivity_in_100_nm_grains_W_per_m_K": 3.6, "conductivity_by_axis_within_one_100_nm_grain_W_per_m_K": {"a": 4.5, "b": 4.5, "c": 1.7}, "frequency_below_which_heat_is_carried_in_100_nm_grains_cm-1": {"50%": 76, "90%": 139}, "percent_of_heat_by_the_lowest_three_branches_in_100_nm_grains": 79, "lattice_thermal_diffusivity_mm2_per_s": 3.4, "isochoric_heat_capacity_MJ_per_m3_K": 1.51, "heat_carriers": {"median_free_path_nm": 25, "median_speed_km_per_s": 2.3, "median_lifetime_ps": 11, "percent_of_heat_capacity_that_carries_half_the_heat": 2.9}, "heat_carriers_along_the_best_direction": {"median_speed_km_per_s": 1.7, "median_lifetime_ps": 11, "percent_of_heat_capacity_that_carries_half_the_heat": 2.3}, "heat_carriers_along_the_worst_direction": {"median_speed_km_per_s": 1.7, "median_lifetime_ps": 31, "percent_of_heat_capacity_that_carries_half_the_heat": 0.28}, "frequency_below_which_heat_is_carried_cm-1": {"50%": 65, "90%": 126}, "percent_of_heat_by_frequency_cm-1": {"0 to 20": 10, "20 to 40": 19, "40 to 60": 17, "60 to 80": 20, "80 to 100": 16, "100 to 120": 7, "120 to 140": 5, "140 to 160": 2, "160 to 180": 0, "over 180": 5}, "percent_of_heat_by_branch": {"1": 24, "2": 30, "3": 30, "4": 5, "5": 3, "6": 2, "7 to 12": 5}, "modes_that_carry_the_most_heat": [{"branch": 3, "at": "q = (1/21, 0, 0)", "equivalent_wavevectors": 6, "frequency_cm-1": 23, "speed_km_per_s": 5.0, "lifetime_ps": 57, "percent_of_heat": 2.9}, {"branch": 2, "at": "q = (1/21, 0, 1/3)", "equivalent_wavevectors": 6, "frequency_cm-1": 18, "speed_km_per_s": 2.8, "lifetime_ps": 170, "percent_of_heat": 2.6}, {"branch": 1, "at": "q = (0, 1/21, 1/3)", "equivalent_wavevectors": 6, "frequency_cm-1": 19, "speed_km_per_s": 2.8, "lifetime_ps": 150, "percent_of_heat": 2.3}, {"branch": 3, "at": "q = (0, 0, 1/3)", "equivalent_wavevectors": 2, "frequency_cm-1": 22, "speed_km_per_s": 4.2, "lifetime_ps": 140, "percent_of_heat": 2.2}, {"branch": 1, "at": "q = (1/21, 0, 1/3)", "equivalent_wavevectors": 6, "frequency_cm-1": 16, "speed_km_per_s": 2.3, "lifetime_ps": 150, "percent_of_heat": 1.6}, {"branch": 2, "at": "q = (1/21, 0, 0)", "equivalent_wavevectors": 6, "frequency_cm-1": 13, "speed_km_per_s": 3.0, "lifetime_ps": 78, "percent_of_heat": 1.4}, {"branch": 3, "at": "q = (0, 1/21, 1/3)", "equivalent_wavevectors": 6, "frequency_cm-1": 29, "speed_km_per_s": 4.2, "lifetime_ps": 35, "percent_of_heat": 1.2}, {"branch": 3, "at": "q = (1/21, 1/21, 0)", "equivalent_wavevectors": 6, "frequency_cm-1": 38, "speed_km_per_s": 4.8, "lifetime_ps": 30, "percent_of_heat": 1.1}], "heat_capacity_weighted_anharmonic_linewidth_percent_of_frequency": 1.4, "cubic_forces_at_classical_thermal_displacements_percent_of_harmonic": 20, "four_phonon_percent_of_heat_carrying_phonons_scattering": 7, "tunnelling_percent_of_conductivity": 1}, "structure": {"cell": {"a": 4.037, "c": 21.801}, "sites": [["K", "3a", 0, 0, 0], ["Tb", "3b", 0, 0, 0.5], ["S", "6c", 0, 0, 0.2351]], "relaxed_in": "r²SCAN+rVV10", "starting_structure": "a measured one from the Crystallography Open Database"}, "ground_state": {"method": "r²SCAN+rVV10", "program": "our DFT code", "energy_above_hull_meV_per_atom": 0, "magnetic_order_without_4f_moments": "none"}, "notes_on_the_results": {"notes": ["The conductivity would be 9% higher without four-phonon scattering, and 2% lower in the relaxation-time approximation.", "Our own correction for the longest sound waves, which phono3py's mesh samples poorly, gives 7% of the conductivity.", "By the fitted force constants, the lowest optical mode at Γ is 104 cm⁻¹, moving the atoms mostly perpendicular to c, with 76% of its kinetic energy on K and 24% on Tb; and the lowest mode of the waves that double the cell, at q = (0, 0, 3/2), is 43 cm⁻¹, moving the atoms mostly perpendicular to c, with 80% of its kinetic energy on Tb and 20% on S. A mode can be low because its atoms are heavy, so these shares needn't show which atom is held most loosely.", "A separate calculation of its harmonic spectrum, by frozen waves, found no imaginary mode at its own wavevectors."]}, "run_times": {"this_property": ["Drawing of randomly displaced supercells: 1 s on 4 vCPUs (Intel Xeon).", "Our DFT code, r²SCAN+rVV10 single point, 48 runs: from 7 s (32 atoms, 2×2×2 k-mesh) to 26 s (32 atoms, 24 k-points) on 16 vCPUs (AMD EPYC), summing to 8.8 min.", "Our DFT code, r²SCAN+rVV10 single point, 64 runs: from 8 s (16 atoms, 2×2×2 k-mesh) to 23 s (24 atoms, 12 k-points) on 4 vCPUs (AMD EPYC), summing to 18 min.", "Our DFT code, r²SCAN DFPT permittivity and Born charges with their ground state (4 atoms, 108 k-points, 256-point k-mesh for the field's response in a reduced basis, 400-point k-mesh for the sum of the electric susceptibility): 77 s on 4 vCPUs (AMD EPYC).", "phono3py and FourPhonon, phonon Boltzmann transport with three-phonon scattering and randomly sampled four-phonon processes, after a fit of force constants to given forces (4 atoms, 3,969 three-phonon q-points): 3.0 min on 16 vCPUs (Intel Xeon).", "Together these used 4.4 vCPU-hours."]}}